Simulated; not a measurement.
{"fragment": "AlHCp", "formula": "AlC5H6", "abbreviations": {"Cp": "cyclopentadienyl, C5H5"}, "face": "RuAl(100)", "about": "Part of a network of reactions for the thermal atomic layer deposition of RuAl on itself. The slab was cut from the crystal at rev-vdW-DF2's lattice (a = 2.993 Å), and is 8.8 Å thick, with its lowest 57% of atoms held and Al outermost. In rev-vdW-DF2 it had the lowest surface energy of 8 endings of 5 low-index faces that aren't polar, each in its smallest cell, at chemical potentials midway between those of the film's equilibria with its two neighbouring solids. In rev-vdW-DF2's tests of this slab with Cl, CO and an adatom, a finer k-mesh than the energies' moved an energy of adsorption by up to 0.02 eV (0.9%), a wider cell (where the site was the same) by 0.02 eV (0.9%), and more held layers by 0.02 eV (1.2%), where the percentages are of those energies' mean size.", "method": "Plane-wave PAW DFT. rev-vdW-DF2 made the structures and vibrations, from starts that learned potentials proposed, and r²SCAN+rVV10, optB88-vdW and RPBE are single points on those structures. optB88-vdW is close kin to rev-vdW-DF2, so their agreement shows little, and RPBE has no dispersion, so it binds large fragments too weakly. A star marks what is adsorbed. Each fragment is alone in its cell on a clean face, where a film that grows is crowded and rough. Energies are electronic, with no zero-point energy unless they say so. The slab is Al48Ru36, with its lowest 48 atoms held, in a cell of 1.07 nm² by 25 Å, with a dipole correction. Its k-mesh is 2×2 shifted for structures and 3×3 for energies, which are extrapolated from a Gaussian smearing of 0.2 eV. Each energy had a search for lower electronic states. rev-vdW-DF2's also tested for a magnet, and the other methods have spin only where it found one. Free molecules and solids were relaxed in rev-vdW-DF2 too, in cells and meshes of their own, and each method has one cutoff for them and the slab. Atoms count as bonded within 1.22 times the sum of their covalent radii plus 0.1 Å, and hollows of different stacking aren't told apart. Wavenumbers are with the slab held still, so by the reduced mass the stretch of a bond to one of its atoms is too low, by up to about half where that atom is much the lighter.", "search": "The learned potential PET-MAD relaxed 112 starts, which were made by docking it at random sites. It then tried 96 changes to the lowest. Another learned potential relaxed 144 more starts. DFT relaxed 5 of the proposed structures.", "known_errors": ["Against 9 binding energies of H, O and small molecules on Ru, Rh and Ir, derived from measurements, the mean absolute error was 0.33 eV (29% of the mean size) in rev-vdW-DF2, 0.49 (43%) in r²SCAN+rVV10, 0.33 (29%) in optB88-vdW and 0.29 (25%) in RPBE. In rev-vdW-DF2, all of them were too strong. RPBE's error is mostly that of NH₃ and two alkanes, which it binds too weakly or not at all. In rev-vdW-DF2, 7 differences between them of over 0.2 eV (0.61 on average) were 25% off, and 100% had the right sign. So rev-vdW-DF2 missed our pass mark (0.2 eV and 25%, with differences under 50% off and 85% right in sign). Trends between faces are barely tested. No measured case had a halogen, a precursor or a large ligand, or was on Mo or a compound.", "In all 26 whole reactions that were checked against tabulated enthalpies (of metal halides, carbonyls and RuO₄), all four methods put the way from the gaseous precursor to the film too far uphill, by a mean 1.6 to 1.9 eV a molecule (47% to 57% of the mean size). Their spread doesn't show this error, and how it's shared among the steps is unknown.", "A random 75 early fragments were searched again, about three times as hard and from another seed. In rev-vdW-DF2 that found a state over 0.1 eV lower (3% of a mean formation energy) in 6 of them, by at most 0.8 eV. The larger ones among them had had about 50 to 65 starts on PET-MAD, where later ones have 112."], "first_starts_that_became_something_else_on_PET-MAD": {"Al(Cp)* + H*": 24, "Al(CH2CHCHCHCH)*": 1}, "formation_energy_eV": {"reaction": "Al(solid) + 5 CH4(g) → AlH(Cp)* + 7 H2(g)", "rev-vdW-DF2": 5.06, "r²SCAN+rVV10": 5.74, "optB88-vdW": 4.9, "RPBE": 6.39, "range": "1.49 eV, 27% of their mean size (0.84 eV without RPBE)", "signs": "agree"}, "in_rev-vdW-DF2": {"bonded": "Al to 4 Al and 1 Ru; H to 1 Al", "bonds_to_the_slab_Å": {"Al1–Ru(s)": [2.42], "Al1–Al(s)": [2.55, 2.82, 2.82, 2.99], "H12–Al(s)": [1.79]}, "own_bonds_Å": {"Al1–C2": 2.18, "Al1–C4": 2.18, "C2–C4": 1.46, "C4–C6": 1.42, "C6–C8": 1.41, "C2–C10": 1.42, "C8–C10": 1.41, "Al1–H12": 1.76}, "bader_charge_e": 0.16, "bader_charges_e": {"Al1": 1.8, "C2": -0.34, "C4": -0.34, "C6": -0.08, "C8": -0.15, "C10": -0.08}, "work_function_eV": {"clean": 3.36, "with_it": 3.21}, "d_band_centre_of_the_bonded_atoms_when_clean_eV": -1.24, "largest_move_of_a_slab_atom_Å": 0.51, "wavenumbers_cm-1": "36 56 61 122 144 191 196 244 453 562 598 606 737 742 777 823 828 841 868 978 1004 1050 1051 1105 1176 1240 1290 1330 1346 1419 1423 3107 3114 3124 3131 3138", "structure_Å": "Al1 0.00 0.00 1.65; C2 -0.71 0.61 3.62; H3 -0.04 1.37 4.00; C4 -0.45 -0.83 3.61; H5 0.45 -1.31 3.99; C6 -1.65 -1.47 3.21; H7 -1.78 -2.54 3.08; C8 -2.63 -0.48 2.96; H9 -3.66 -0.67 2.67; C10 -2.06 0.79 3.22; H11 -2.56 1.75 3.09; H12 1.71 0.34 1.92; Ru(s) -0.28 -0.05 -0.75; Al(s) -0.73 2.20 0.04; Al(s) 2.03 0.41 0.16; Al(s) -2.51 -0.50 0.09; Al(s) 0.16 -2.31 0.04"}, "run_times": ["a search for a fragment's poses with the learned potential PET-MAD (96 atoms): 749 s on 16 vCPUs (AMD EPYC).", "relaxations with a learned potential, and not DFT (96 atoms): 24 s on one shared H100.", "rev-vdW-DF2 relaxation of a slab, 6 runs (84 to 96 atoms): 28 to 352 s each on 16 vCPUs (AMD EPYC).", "rev-vdW-DF2 single point on a slab, with a search for lower electronic states, 3 runs (84 to 96 atoms): 19 to 299 s each on 16 vCPUs (AMD EPYC).", "r²SCAN+rVV10 single point on a slab, with a search for lower electronic states, 2 runs (84 to 96 atoms): 89 to 167 s each on 16 vCPUs (AMD EPYC).", "optB88-vdW single point on a slab, with a search for lower electronic states, 2 runs (84 to 96 atoms): 42 to 67 s each on 16 vCPUs (AMD EPYC).", "RPBE single point on a slab, with a search for lower electronic states, 2 runs (84 to 96 atoms): 21 to 40 s each on 16 vCPUs (AMD EPYC).", "rev-vdW-DF2 force constants of an adsorbate by finite differences in the DFT code, 2 runs (96 atoms): 472 to 682 s each on 16 vCPUs (AMD EPYC)."]}